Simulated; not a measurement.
{"formula": "Tl2BaZnF6", "space_group": "R-3", "property": "effective masses", "method": {"name": "r²SCAN without spin–orbit coupling or phonons, as the bare bands' conductivity masses, averaged over each edge's carriers at 300 K", "program": "The DFT code and BoltzTraP2 26.3.1"}, "notes": ["A carrier's mass is the harmonic mean over directions.", "The distance to the next band is the least at one k-point, among the states within 0.1 eV of the edge.", "Spin–orbit coupling on its heavy atoms can change the masses markedly.", "Coordinates of k are in the reciprocal axes of the conventional cell.", "The remaining notes are on the crystal's structure and ground state.", "Without spin–orbit coupling, the gap in r²SCAN of a halide of Tl or Pb is typically about 10% too narrow.", "With spin–orbit coupling a gap in r²SCAN is usually too narrow, so it needn't be nearer the real one than the gap without."], "caution": "Some of these results are doubtful; see the notes after them.", "structure": {"cell": {"a": 6.611, "c": 14.367}, "sites": [["Tl", "6c", 0, 0, 0.2669], ["Ba", "3a", 0, 0, 0], ["Zn", "3b", 0, 0, 0.5], ["F", "18f", 0.0617, 0.4586, 0.253]], "relaxed_in": "r²SCAN", "starting_structure": "a calculated one from the Alexandria database"}, "values": {"electron_mass_mₑ": 0.52, "electron_masses_by_direction_mₑ": {"in the ab plane": 0.57, "along c": 0.45}, "electron_density_of_states_mass_mₑ": 1.2, "effective_density_of_conduction_states_at_300_K_per_cm3": 3.1e+19, "conduction_bottom_at": "zone-boundary point k = (0, 0.5, 1)", "distance_to_the_next_conduction_band_eV": 0.94, "hole_mass_mₑ": 4.2, "hole_masses_by_direction_mₑ": {"in the ab plane": 7.3, "along c": 2.3}, "hole_density_of_states_mass_mₑ": 6.9, "effective_density_of_valence_states_at_300_K_per_cm3": 4.5e+20, "valence_top_at": "zone-boundary point k = (0, 0, 1.5)", "distance_to_the_next_valence_band_eV": 0.05}, "ground_state": {"method": "r²SCAN", "program": "dft", "energy_above_hull_meV_per_atom": 65, "magnetic_order": "none"}, "notes_on_the_results": {"on_the_method": {"known_error": "We have no test on bands as narrow as its holes', whose masses depend strongly on the functional, and whose real carriers often hop as small polarons."}}, "run_times": {"this_property": ["r²SCAN single point with band energies, 2 runs (10 atoms, 4×4×4 k-mesh): 16 s (bands at 43 k-points) and 28 s (bands at 60 k-points) on 4 vCPUs (Intel Xeon).", "r²SCAN single point with band energies, 4 runs (10 atoms, 4×4×4 k-mesh): from 4 s (bands at 265 k-points) to 20 s (bands at 320 k-points) on 16 vCPUs, summing to 45 s.", "BoltzTraP2, band interpolation and Boltzmann transport (10 atoms, 5 bands, 608 irreducible k-points): 28 s on 4 vCPUs (AMD EPYC).", "Together these used 17 vCPU-minutes."]}}